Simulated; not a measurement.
{"formula": "NbSe2", "space_group": "P6_3/mmc", "property": "electric field gradients and quadrupole couplings", "method": {"name": "r²SCAN+rVV10", "program": "dft", "known_error": "In our tests on 74 crystals, none a known magnet or with a U, 83 quadrupole couplings lay typically 10% from the measured ones, but small ones can be far off, and in four salts with nearly degenerate d orbitals Fe's Mössbauer splittings were mostly 1.6 to 3 times too large."}, "notes": ["The gradients are for atoms at rest. Vzz is the tensor's principal value of largest size. A coupling is the size of eQVzz/h, for the isotope's tabulated quadrupole moment Q (Stone, IAEA, INDC(NDS)-0833, 2021).", "The gradients are those of the magnetic state, whose order, uneven filling of the orbitals or slight distortion can give a site a gradient or an asymmetry that the structure's symmetry forbids. Where it makes a site's atoms differ, the largest is given. An NQR line leaves out the hyperfine field of that order, which would split it.", "The remaining notes are on the crystal's structure and ground state.", "r²SCAN+rVV10 can give a metal moments that are too large, or that the real one lacks, and can choose the wrong order."], "caution": "Some of these results are doubtful; see the notes after them.", "values": {"sites": {"Nb": {"Vzz_1e21_V_per_m2": -7.92, "asymmetry": 0.0, "Vzz_axis": "along c", "isotope": "93Nb", "quadrupole_coupling_size_MHz": 61.3, "highest_NQR_line_MHz": 10.2}, "Se": {"Vzz_1e21_V_per_m2": -6.27, "asymmetry": 0.0}}}, "measured": ["Measured: quadrupole coupling 62 MHz (for Nb, roughly, for ⁹³Nb, above the charge-density-wave transition, by nuclear magnetic resonance)."], "structure": {"cell": {"a": 3.472, "c": 12.993}, "sites": [["Nb", "2c", "1/3", "2/3", 0.25], ["Se", "4f", "1/3", "2/3", 0.6216]], "relaxed_in": "r²SCAN+rVV10", "starting_structure": "a calculated one from the Materials Project"}, "ground_state": {"method": "r²SCAN+rVV10", "program": "dft", "energy_above_hull_meV_per_atom": 0, "magnetic_order": "ferromagnetic", "kind_of_order_is_decided_in_this_method": false}, "notes_on_the_results": {"notes": ["By Löwdin's projections, Nb's d orbitals hold 4.06 electrons, and dxy + dx²−y² − (dxz + dyz)/2 − dz² is −0.02, with z along the axis of Vzz. These counts move charge from anions to cations, so they compare only between sites with like neighbours, and to about 0.03 electron. A positive imbalance makes Vzz more positive, but uneven p orbitals, which aren't counted, often outweigh it.", "At Se, a coarser mesh of k-points may change the gradient by up to a quarter, or by 0.04 × 10²¹ V/m² where it is small.", "The remaining notes are on the crystal's structure and ground state.", "The magnetic order is undecided, since the lowest states are too close to rank with confidence."]}, "run_times": {"this_property": ["r²SCAN+rVV10 single point with electric field gradients, 2 runs (6 atoms, spin-polarised): 13 s (1,620 k-points) and 35 s (4,032 k-points) on 16 vCPUs (Intel Xeon).", "r²SCAN+rVV10 single point (6 atoms, 768 k-points, spin-polarised): 55 s on 4 vCPUs (Intel Xeon).", "Together these used 16 vCPU-minutes."]}}